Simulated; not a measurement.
{"formula": "BaLaAuS3", "space_group": "Pnma", "property": "refractive index and optical absorption", "method": {"name": "r²SCAN+rVV10 by independent particles, moved to HSE06's gap, without excitons, local fields, phonons or spin–orbit coupling", "program": "dft", "known_error": "In our tests on 54 crystals with direct gaps over 1.2 eV, it missed the refractive index measured below the gap by 3% on average, while Abbe numbers were about a quarter too high, and absorption near the edge was often only half the measured."}, "notes": ["If p, d or f levels of Au form a band edge, spin–orbit coupling mixes them, which can brighten a weak or forbidden transition, though not one that parity forbids, and can shrink the spread between polarisations. r²SCAN+rVV10 misplaces the f levels of La, so the transitions from or to them are unreliable.", "The onsets share the error of HSE06's gap. In our tests on 150 semiconductors to which it gave 1 to 4 eV, HSE06 missed the measured gap by 0.3 eV on average, and was up to about 1 eV too narrow in ionic ones.", "The remaining notes are on the crystal's structure and ground state.", "The gap in r²SCAN+rVV10 is typically 20 to 30% too narrow, by our tests."], "structure": {"cell": {"a": 10.695, "b": 4.205, "c": 13.652}, "sites": [["Ba", "4c", 0.2409, 0.25, 0.003], ["La", "4c", 0.4952, 0.25, 0.7537], ["Au", "4c", 0.2544, 0.25, 0.284], ["S", "4c", 0.0679, 0.25, 0.393], ["S", "4c", 0.247, 0.25, 0.6713], ["S", "4c", 0.4457, 0.25, 0.3885]], "relaxed_in": "r²SCAN+rVV10", "starting_structure": "a calculated one from the Open Quantum Materials Database"}, "values": {"refractive_index_at_long_wavelengths": 2.54, "electronic_permittivity": 6.47, "refractive_index_at_589_nm": 2.74, "refractive_index_at_589_nm_by_polarisation": {"along a": 2.74, "along b": 2.78, "along c": 2.68}, "birefringence_at_long_wavelengths": 0.076, "birefringence_at_589_nm": 0.102, "abbe_number": null, "onset_of_direct_absorption_at_1_per_μm_eV": 2.75, "onset_above_band_gap_eV": 0.22, "onset_of_direct_absorption_at_10_per_μm_eV": 3.25, "direct_absorption_at_589_nm_per_μm": 0, "efficiency_of_an_ideal_solar_cell_0.5_μm_thick_by_direct_absorption_percent": 8.0}, "ground_state": {"method": "r²SCAN+rVV10", "program": "dft", "energy_above_hull_meV_per_atom": 27, "magnetic_order": "none"}, "notes_on_the_results": {"notes": ["Every transition is moved up by 0.49 eV, which makes the least direct gap 2.53 eV, as in HSE06. That is also its band gap.", "The transition across r²SCAN+rVV10's least direct gap, at Γ, is forbidden or nearly so: its Kane energy 2|p|²/m is under 0.01 eV. The first transition at that point whose mean Kane energy is 1 eV or more lies 0.10 eV higher.", "Some polarisation reaches 1 per μm at 2.65 eV, and at 2.79 eV all of them do, a spread of 0.14 eV. By axis, it is first reached at 2.79 eV along a, 2.65 eV along b and 2.79 eV along c.", "Up to 10 eV, the mean ε₂, smoothed by 0.1 eV, has peaks of 9.4 at 4.3 eV and 7.4 at 7.7 eV.", "The mean index rises by 0.1988 from 656 to 486 nm, for an Abbe number of 8.7, which doesn't count, since the crystal absorbs at or near those wavelengths.", "Sunlight (AM1.5G) offers 5.8 mA/cm² above the band gap of 2.53 eV, of which a film 500 nm thick on a mirror, with no reflection at its front, absorbs 3.9. With only the radiative loss of a perfect absorber with that gap, a film's efficiency would be 8.0%."]}, "run_times": {"this_property": ["HSE06 single point with band energies (24 atoms, 24 k-points, bands at 4 k-points): 39 s on 32 vCPUs (AMD EPYC).", "r²SCAN+rVV10 single point with independent-particle optics (24 atoms, 32 k-points, 295 bands, k·p interpolation between the k-points): 3.6 min on 4 vCPUs (AMD EPYC).", "r²SCAN+rVV10 single point with independent-particle optics (24 atoms, 32 k-points, 1 k-point for the optics, 110 empty bands): 34 s on 16 vCPUs (AMD EPYC).", "Together these used 44 vCPU-minutes."]}}